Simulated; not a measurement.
{"step": "RuCp(CO)* → Ru(CO)* + (Cp)*", "abbreviations": {"Cp": "cyclopentadienyl, C5H5"}, "face": "Ru(10-15)", "about": "Part of a network of reactions for the thermal atomic layer deposition of Ru on itself. The slab was cut from the crystal at rev-vdW-DF2's lattice (a = 2.711, c = 4.276 Å), and is 7.2 Å thick, with its lowest 50% of atoms held. It has narrow (0001) terraces, between steps of both close-packed sorts. In rev-vdW-DF2's tests of this slab with Cl, CO and an adatom, a finer k-mesh than the energies' moved an energy of adsorption by up to 0.01 eV (0.6%), a wider cell (where the site was the same) by 0.01 eV (0.6%), and more held layers by 0.13 eV (7.0%), where the percentages are of those energies' mean size.", "method": "Plane-wave PAW DFT in our DFT code. rev-vdW-DF2 made the structures and vibrations, from starts that learned potentials proposed, and r²SCAN+rVV10, optB88-vdW and RPBE are single points on those structures. optB88-vdW is close kin to rev-vdW-DF2, so their agreement shows little, and RPBE has no dispersion, so it binds large fragments too weakly. A star marks what is adsorbed. Each fragment is alone in its cell on a clean face, where a film that grows is crowded and rough. Energies are electronic, with no zero-point energy unless they say so. The slab is Ru80, with its lowest 40 atoms held, in a cell of 1.35 nm² by 22.5 Å, with a dipole correction. Its k-mesh is 2×2 shifted for structures and 3×3 for energies, which are extrapolated from a Gaussian smearing of 0.2 eV. Each energy had a search for lower electronic states. rev-vdW-DF2's also tested for a magnet, and the other methods have spin only where it found one. Wavenumbers are with the slab held still, so by the reduced mass the stretch of a bond to one of its atoms is too low, by up to about half where that atom is much the lighter. Reactants and products are each at their lowest found, and apart, from runs that aren't among those timed here. Atoms count as bonded within 1.22 times the sum of their covalent radii plus 0.1 Å, and hollows of different stacking aren't told apart.", "search": "The learned potential PET-MAD began 64 scans, and refined the lowest, which it also tried at 24 other places. Another learned potential climbed from 32 copies of the lowest tops. DFT tried 2 of the lowest paths, and a lower one may exist. Moves between sites and conformers are taken to be faster than the step. One calculator jumped between all these structures, which is the likely cause of any warning on its trajectory's energy.", "known_errors": ["Against 15 barriers of small molecules on Ru, Rh, Ir and NiAl, derived from measurements (three are those of functionals that match molecular beams, one of them RPBE), the mean absolute error was 0.41 eV (46% of the mean size) in rev-vdW-DF2, 0.50 (55%) in r²SCAN+rVV10, 0.35 (39%) in optB88-vdW and 0.16 (18%) in RPBE. On average rev-vdW-DF2 put the 7 from the gas 0.56 eV (77%) too low, the 5 splittings on the surface 0.29 eV (31%) too low and the 3 recombinations 0.28 eV (22%) too high. In rev-vdW-DF2, 29 differences between them of over 0.2 eV (0.87 on average) were 58% off, and 86% had the right sign. So rev-vdW-DF2 missed our pass mark (0.2 eV and 25%, with differences under 50% off and 85% right in sign). RPBE met it. Trends between faces are barely tested. No measured case had a halogen, a precursor or a large ligand, or was on Mo or a silicide.", "In all 26 whole reactions that were checked against tabulated enthalpies (of metal halides, carbonyls and RuO₄), all four methods put the way from the gaseous precursor to the film too far uphill, by a mean 1.6 to 1.9 eV a molecule (47% to 57% of the mean size). Their spread doesn't show this error, and how it's shared among the steps is unknown.", "A random 162 steps were searched again on PET-MAD alone, about three times as hard and from another seed. In rev-vdW-DF2 its top was over 0.1 eV lower (about 14% of a typical barrier) in 24, and that much higher in 11. Only 10 of the lower ones were converged saddles that lead to the products, and those were at most 0.5 eV lower.", "As a test of the program alone, VASP made r²SCAN+rVV10 single points on the same structures for 1099 steps of smaller fragments without spin. Its barriers differed from our DFT code's by a mean 0.004 eV (0.6% of their mean size), and by at most 0.03."], "outcome": "The top is a saddle that was converged on DFT's forces, with a negative curvature along its mode. DFT relaxations from its two sides gave the structures before and after it. Those could stop at 0.05 eV/Å, so either may be a shelf and no true minimum.", "top_above_the_reactants_eV": {"rev-vdW-DF2": 0.77, "r²SCAN+rVV10": 0.88, "optB88-vdW": 0.81, "RPBE": 0.93, "range": "0.16 eV, 19% of their mean size (0.11 eV without RPBE)"}, "reaction_energy_eV": {"rev-vdW-DF2": 0.17, "r²SCAN+rVV10": 0.2, "optB88-vdW": 0.21, "RPBE": 0.19, "range": "0.04 eV, 21% of their mean size (0.04 eV without RPBE)", "signs": "agree"}, "rates": {"about": "By transition-state theory, at kT/h over the highest in free energy of the top and the two sides, with no tunnelling, diffusion or count of equivalent paths. Where two fragments meet, a constant is per site, and is to be multiplied by both coverages. The adsorbate's atoms vibrate harmonically on a rigid slab, with imaginary modes and those under 50 cm⁻¹ raised to that, which understates the entropy of what is loosely bound.", "°C": [200, 300, 400], "forward": {"rev-vdW-DF2_zero_point_change_to_the_top_eV": -0.12, "rev-vdW-DF2_prefactor_over_the_top_at_300_°C_per_s": "1.3e+13", "log10_rate_constant_per_s": {"rev-vdW-DF2": [6.1, 7.4, 8.3], "r²SCAN+rVV10": [4.9, 6.4, 7.5], "optB88-vdW": [5.7, 7.0, 8.0], "RPBE": [4.5, 6.0, 7.1], "range": [1.6, 1.4, 1.2], "range_without_RPBE": [1.2, 1.0, 0.8]}}, "backward": {"rev-vdW-DF2_zero_point_change_to_the_top_eV": -0.08, "rev-vdW-DF2_prefactor_over_the_top_at_300_°C_per_s": "6.7e+12", "log10_rate_constant_per_s": {"rev-vdW-DF2": [7.2, 8.2, 8.9], "r²SCAN+rVV10": [6.4, 7.6, 8.4], "optB88-vdW": [7.3, 8.3, 9.0], "RPBE": [5.8, 7.1, 8.0], "range": [1.5, 1.2, 1.0], "range_without_RPBE": [0.9, 0.7, 0.6]}}}, "in_rev-vdW-DF2": {"apart": {"RuCp(CO)*": "Ru to 5 Ru; C to 1 Ru (×5)", "Ru(CO)*": "Ru to 5 Ru; C to 2 Ru", "(Cp)*": "C to 1 Ru (×4); C to 2 Ru"}, "along_the_path": {"before": {"eV_against_the_top_on_the_structures_mesh": -0.24, "parting_Ru1–C4_Å": 2.25, "bonded": "Ru to 5 Ru; C to 1 Ru (×4); C to 2 Ru (×2)"}, "top": {"eV_against_the_top_on_the_structures_mesh": 0.0, "parting_Ru1–C4_Å": 2.34, "bonded": "Ru to 5 Ru; C to 1 Ru (×6)"}, "after": {"eV_against_the_top_on_the_structures_mesh": -0.42, "parting_Ru1–C4_Å": 3.23, "bonded": "Ru to 5 Ru; C to 1 Ru (×4); C to 2 Ru (×2)"}}, "at_the_top": {"bonds_to_the_slab_Å": {"Ru1–Ru(s)": [2.57, 2.62, 2.64, 2.69, 2.85], "C2–Ru(s)": [2.21], "C4–Ru(s)": [2.53], "C6–Ru(s)": [2.21], "C8–Ru(s)": [2.29], "C10–Ru(s)": [2.2], "C12–Ru(s)": [2.0]}, "own_bonds_Å": {"Ru1–C4": 2.34, "C2–C4": 1.46, "Ru1–H5": 1.94, "C4–H5": 1.16, "C4–C6": 1.5, "C6–C8": 1.45, "C2–C10": 1.48, "C8–C10": 1.46, "Ru1–C12": 2.03, "C12–O13": 1.19}, "bader_charge_e": -0.72, "bader_charges_e": {"Ru1": 0.17, "C2": -0.12, "C4": -0.2, "C6": -0.12, "C8": -0.14, "C10": -0.14, "C12": 0.67, "O13": -1.09}, "work_function_eV": {"clean": 4.87, "with_it": 4.68}, "d_band_centre_of_the_bonded_atoms_when_clean_eV": -1.44, "largest_move_of_a_slab_atom_Å": 0.1, "wavenumbers_cm-1": "71i 38 73 98 111 124 142 197 253 295 317 349 356 368 541 548 702 718 756 759 803 814 857 899 954 969 1017 1101 1151 1225 1261 1301 1322 1728 2258 3021 3074 3080 3096", "structure_Å": "Ru1 0.00 0.00 0.71; C2 -2.07 2.64 1.42; H3 -1.26 3.35 1.58; C4 -1.85 1.19 1.48; H5 -0.94 0.90 2.14; C6 -3.18 0.60 1.85; H7 -3.23 -0.36 2.37; C8 -4.12 1.67 2.05; H9 -5.04 1.57 2.62; C10 -3.46 2.95 1.81; H11 -3.68 3.84 2.43; C12 1.16 -1.49 1.47; O13 0.90 -2.11 2.45; Ru(s) -0.10 1.19 -1.56; Ru(s) 0.19 -1.55 -1.48; Ru(s) -2.16 -0.43 -0.75; Ru(s) 2.06 1.40 -0.12; Ru(s) 2.41 -1.30 -0.08; Ru(s) -2.42 2.28 -0.73; Ru(s) -4.44 0.63 0.03; Ru(s) -4.70 3.36 0.04"}}, "notes_on_the_results": {"doubts": ["RuCp(CO)* has a ring that lies on the slab, and holds its Ru by only one carbon, so it's well on the way to splitting."]}, "run_times": ["a search for a fragment's poses with the learned potential PET-MAD (93 atoms): 1,435 s on 16 vCPUs (Intel Xeon).", "a search for a step's saddles with the learned potential PET-MAD (93 atoms): 5,514 s on 16 vCPUs (Intel Xeon).", "rev-vdW-DF2 search for a saddle and its ends in our DFT code, with the learned potential PET-MAD choosing the steps, 2 runs (93 atoms): 484 to 961 s each on 16 vCPUs (AMD EPYC).", "rev-vdW-DF2 relaxation of a slab in our DFT code (80 atoms): 45 s on 16 vCPUs (AMD EPYC).", "rev-vdW-DF2 single point on a slab in our DFT code, with a search for lower electronic states, 3 runs (80 to 93 atoms): 29 to 407 s each on 16 vCPUs (AMD EPYC).", "r²SCAN+rVV10 single point on a slab in our DFT code, with a search for lower electronic states, 2 runs (80 to 93 atoms): 156 to 188 s each on 16 vCPUs (AMD EPYC).", "optB88-vdW single point on a slab in our DFT code, with a search for lower electronic states, 2 runs (80 to 93 atoms): 54 to 67 s each on 16 vCPUs (AMD EPYC).", "RPBE single point on a slab in our DFT code, with a search for lower electronic states, 2 runs (80 to 93 atoms): 37 to 111 s each on 16 vCPUs (AMD EPYC, Intel Xeon).", "searches for saddles and their ends with a learned potential, and not DFT (93 atoms): 23 s on one shared H100.", "rev-vdW-DF2 force constants of an adsorbate by finite differences in our DFT code, 3 runs (93 atoms): 590 to 1,973 s each on 16 vCPUs (AMD EPYC, Intel Xeon)."]}